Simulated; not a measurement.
{"formula": "ScSi4B18C", "space_group": "C2/m", "property": "Seebeck coefficient against doping and temperature", "of": {"carriers": "electrons"}, "method": {"name": "Boltzmann equation at a constant relaxation time, on r²SCAN's bands with spin–orbit coupling", "program": "The DFT code and BoltzTraP2 26.3.1", "known_error": "In our only tests with gaps over 1 eV in r²SCAN, on three oxides and TiCoSb, whose gaps reach 2.2 eV, it fell short of all 14 measured coefficients, typically by a third."}, "notes": ["BoltzTraP2 interpolated the bands from 288 k-points that symmetry leaves distinct, and misses further points near the edges by about 3 meV.", "Each mass is that of one parabolic band with as many electrons and the same conductivity or Seebeck coefficient. Those are of the electrons alone, and count the undoped crystal's own among them.", "The values without an axis are for grains of all orientations side by side. In so low a symmetry the axes are the conductivity's principal ones, which are found anew at each doping and temperature.", "While one sign of carrier conducts, the coefficient depends on how the relaxation time changes with energy, and not on its length. The second set of values has scattering in proportion to the density of states, which in doped crystals missed measurements by more, nearly always falling short, and sometimes had the wrong sign.", "Doping only moves the Fermi level in the static crystal's bands, which is crude at 10²¹ per cm³. Phonon drag and polarons are left out, and whether the crystal can be so doped or so heated isn't calculated.", "The remaining notes are on the crystal's structure and ground state.", "In an intermetallic compound, boride, carbide or silicide of a transition metal, the gap in r²SCAN can be too wide as well as too narrow."], "caution": "Some of these results are doubtful; see the notes after them.", "structure": {"cell": {"a": 12.193, "b": 9.961, "c": 7.83, "beta": 104.95}, "sites": [["Sc", "4e", 0.25, 0.25, 0], ["Si", "4i", 0.0715, 0, 0.9273], ["Si", "4i", 0.2357, 0, 0.1572], ["Si", "8j", 0.0403, 0.1932, 0.7575], ["B", "4i", 0.376, 0, 0.0627], ["B", "4i", 0.4881, 0, 0.7694], ["B", "8j", 0.035, 0.356, 0.9135], ["B", "8j", 0.1101, 0.41, 0.1265], ["B", "8j", 0.118, 0.2045, 0.393], ["B", "8j", 0.142, 0.3705, 0.4881], ["B", "8j", 0.1574, 0.2192, 0.6246], ["B", "8j", 0.1972, 0.3235, 0.3007], ["B", "8j", 0.2117, 0.0851, 0.5219], ["B", "8j", 0.2386, 0.1537, 0.325], ["C", "4i", 0.4482, 0, 0.5509]], "relaxed_in": "r²SCAN", "starting_structure": "a guess, made by putting other elements into another crystal's structure, and relaxing or resizing it with learned potentials"}, "values": {"net_doping_per_cm3": [1e+18, 1e+19, 1e+20, 1e+21], "seebeck_coefficient_microvolt_per_K": {"300 K": [-463, -271, -120, -63], "600 K": [-601, -405, -228, -109], "900 K": [-562, -488, -300, -141]}, "seebeck_coefficient_with_scattering_by_density_of_states_microvolt_per_K": {"300 K": [-394, -203, -45, 7], "600 K": [-496, -300, -118, -18], "900 K": [-517, -373, -184, -51]}, "seebeck_coefficient_by_axis_microvolt_per_K": {"best conducting": {"300 K": [-457, -264, -134, -81], "600 K": [-628, -433, -256, -128], "900 K": [-606, -515, -325, -155]}, "second": {"300 K": [-472, -280, -113, -46], "600 K": [-585, -389, -211, -88], "900 K": [-541, -468, -280, -128]}, "third": {"300 K": [-460, -267, -110, -36], "600 K": [-578, -381, -201, -81], "900 K": [-499, -458, -270, -118]}}, "conductivity_over_relaxation_time_1e18_per_ohm_m_s": {"300 K": [0.034, 0.33, 2.9, 18], "600 K": [0.026, 0.25, 2.3, 16], "900 K": [0.022, 0.19, 1.9, 14]}, "conductivity_over_relaxation_time_by_axis_1e18_per_ohm_m_s": {"best conducting": {"300 K": [0.037, 0.37, 3.4, 29], "600 K": [0.032, 0.32, 3.1, 27], "900 K": [0.032, 0.28, 2.7, 24]}, "second": {"300 K": [0.037, 0.36, 3.0, 16], "600 K": [0.026, 0.26, 2.3, 14], "900 K": [0.021, 0.18, 1.7, 12]}, "third": {"300 K": [0.027, 0.26, 2.2, 9.1], "600 K": [0.018, 0.18, 1.6, 8.3], "900 K": [0.015, 0.12, 1.1, 7.3]}}, "undoped_seebeck_coefficient_microvolt_per_K": {"600 K": 180, "900 K": 142}, "undoped_seebeck_coefficient_with_scattering_by_density_of_states_microvolt_per_K": {"600 K": -235, "900 K": -147}, "undoped_seebeck_coefficient_by_axis_microvolt_per_K": {"best conducting": {"600 K": 127, "900 K": 58}, "second": {"600 K": 299, "900 K": 237}, "third": {"600 K": 84, "900 K": 162}}, "undoped_conductivity_over_relaxation_time_1e18_per_ohm_m_s": {"600 K": 0.00018, "900 K": 0.012}, "undoped_conductivity_over_relaxation_time_by_axis_1e18_per_ohm_m_s": {"best conducting": {"600 K": 0.00021, "900 K": 0.015}, "second": {"600 K": 0.00019, "900 K": 0.012}, "third": {"600 K": 0.00012, "900 K": 0.0083}}, "undoped_carriers_of_each_sign_per_cm3": {"600 K": 3000000000000000.0, "900 K": 2.6e+17}, "fermi_level_above_the_conduction_band_bottom_eV": {"300 K": [-0.07, -0.01, 0.08, 0.24], "600 K": [-0.22, -0.1, 0.04, 0.22], "900 K": [-0.4, -0.23, -0.04, 0.18]}, "conductivity_mass_in_electron_masses": {"300 K": [0.84, 0.85, 0.98, 1.6], "600 K": [1.1, 1.1, 1.2, 1.7], "900 K": [1.4, 1.4, 1.5, 1.9]}, "seebeck_mass_in_electron_masses": {"300 K": [0.79, 0.8, 0.98, 2.1], "600 K": [1.2, 1.2, 1.3, 2.0], "900 K": [1.5, 1.5, 1.6, 1.9]}, "highest_power_factor_over_relaxation_time_1e10_W_per_m_K2_s": {"300 K": 7.1, "600 K": 19, "900 K": 29}, "doping_at_that_power_factor_per_cm3": {"300 K": 1e+21, "600 K": 8e+20, "900 K": 9e+20}, "seebeck_coefficient_at_that_power_factor_microvolt_per_K": {"300 K": -64, "600 K": -118, "900 K": -151}, "with_a_coefficient_of_at_least_100_microvolt_per_K": {"highest_power_factor_over_relaxation_time_1e10_W_per_m_K2_s": {"300 K": 4.7}, "doping_at_that_power_factor_per_cm3": {"300 K": 2e+20}, "seebeck_coefficient_at_that_power_factor_microvolt_per_K": {"300 K": -101}}, "gap_of_these_bands_eV": 1.08}, "ground_state": {"method": "r²SCAN", "program": "dft", "energy_above_hull_meV_per_atom": 0, "magnetic_order": "none"}, "notes_on_the_results": {"notes": ["The undoped crystal's own electrons and holes change the coefficient by 10 μV/K or more up to 10¹⁸ per cm³ at 900 K, and the second set's often at heavier doping and lower temperature too. Those values hang on the gap, and on giving electrons and holes the same relaxation time. r²SCAN usually makes a gap too narrow.", "The bands have a gap of 1.08 eV, against a gap of 1.12 eV without spin–orbit coupling.", "Within 0.3 eV of their bottom, the conduction bands have minima at Γ (one valley), at Γ (one valley, 0.11 eV higher) and at the zone-boundary point k = (1, 0, −0.5) (one valley, 0.21 eV higher). Here k is in the reciprocal axes of the conventional cell. Valleys with a barrier of under 15 meV between them count as one.", "The undoped values hang on the gap, and the coefficient above all on the assumption that electrons and holes have the same relaxation time. At 600 and 900 K the two sets disagree even in its sign, so the bands alone don't settle it. At 600 K they hold only for a perfect crystal, since a real one's defects can outnumber so few carriers. At 600 K the coefficient can be tens of μV/K off, since the sums count no state over 18 kT from the Fermi level. At 300 K the gap is too wide for the sums to give them.", "The highest power factor is sought among the dopings of 10¹⁷ to 10²¹ per cm³ that give the coefficient the carriers' own sign, and leave the Fermi level within 0.5 eV of the gap. At 300 K its coefficient is under 100 μV/K in size, so the carriers' own conduction of heat would leave a poor thermoelectric."]}, "run_times": {"this_property": ["r²SCAN+SOC single point with band energies, 3 runs (48 atoms, 24 k-points): from 28 s (bands at 32 k-points) to 2.6 min (bands at 175 k-points) on 16 vCPUs, summing to 4.4 min.", "BoltzTraP2, band interpolation and Boltzmann transport (48 atoms, 19 bands, 288 irreducible k-points): 8 s on 4 vCPUs (AMD EPYC).", "BoltzTraP2, band interpolation and search for valleys (48 atoms, 19 bands, 288 irreducible k-points): 5 s on 4 vCPUs (AMD EPYC).", "Together these used 71 vCPU-minutes."]}}